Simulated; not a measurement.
{"formula": "BaCu2S2", "space_group": "Pnma", "property": "core-level binding energy in X-ray photoemission", "of": {"line": "Cu 2p3/2"}, "method": {"name": "HSE06 without the valence electrons' spin–orbit coupling, with a core electron taken out of one atom in a supercell of 60 atoms, and the valence electrons relaxed (ΔSCF)", "program": "dft", "known_error": "In our tests without moments, this calculation in HSE06 put 15 measured lines of elements past Ti too low by 0.4 to 2.8 eV, so only differences between one element's crystals should be set against measurements."}, "notes": ["The hole leaves the supercell charged. The DFT code adds 0.24 eV for its periodic images, with the electrons' permittivity of 7.5 to 8.6 that it gives in r²SCAN.", "Counted from the valence band's top, an energy tells as much of that top as of the atom's charge, and a spectrum that is counted from the Fermi level would lie higher.", "The sites of Cu are numbered as the structure lists them, and a value without a site is the mean over its atoms.", "The energies are the calculation's own, with no measured line to set their scale. In the supercell, the DFT code's search for a lower state of the electrons was off. Satellites, vibrations and surfaces are left out.", "The remaining notes are on the crystal's structure and ground state.", "A real form can lie above another if it is made at high pressure or temperature. DFT can also misrank two forms, as r²SCAN puts rutile above anatase, and hcp Co above bcc.", "r²SCAN puts Cu's and Ag's filled d levels too high, so such a compound's gap is typically 0.6 to 1.1 eV too narrow, and can close."], "values": {"binding_energy_from_the_valence_band_top_eV": 930.02, "binding_energy_from_the_valence_band_top_by_site_eV": {"Cu1": 929.97, "Cu2": 930.08}, "counted_from": "the valence band's top"}, "structure": {"cell": {"a": 9.238, "b": 4.026, "c": 10.356}, "sites": [["Ba", "4c", 0.2394, 0.25, 0.1759], ["Cu", "4c", 0.0567, 0.25, 0.8858], ["Cu", "4c", 0.0828, 0.25, 0.4561], ["S", "4c", 0.3433, 0.25, 0.4586], ["S", "4c", 0.4814, 0.25, 0.8332]], "relaxed_in": "r²SCAN", "starting_structure": "a measured one from the Crystallography Open Database"}, "ground_state": {"method": "r²SCAN", "program": "dft", "energy_above_hull_meV_per_atom": 9, "magnetic_order": "none"}, "notes_on_the_results": {"notes": ["The same calculation in plain r²SCAN gives a mean of 935.94 eV. Part of that difference is the core's own, and alike in all of the element's crystals.", "The remaining notes are on the crystal's structure and ground state.", "The crystal lies 9 meV per atom above another structure of this formula, one from our own calculations in space group P2_1/c."]}, "run_times": {"this_property": ["HSE06 single point (20 atoms, 24 k-points): 37 s on 16 vCPUs (AMD EPYC).", "r²SCAN DFPT permittivity and Born charges with their ground state (20 atoms, 60 k-points, 200-point k-mesh for the density and further k-points of its own for the field's response): 2.5 min on 16 vCPUs (AMD EPYC).", "pydefect, image-charge correction: 2 s on 4 vCPUs (AMD EPYC).", "HSE06 ΔSCF core-level binding energy from a ground state and a spin-polarised core-hole run, 2 runs (60 atoms, 8 k-points): 30 to 65 min each on 32 vCPUs.", "r²SCAN single point (20 atoms, 24 k-points): 12 s on 4 vCPUs (AMD EPYC).", "r²SCAN ΔSCF core-level binding energy from a ground state and a spin-polarised core-hole run, 2 runs (60 atoms, 8 k-points): 2.9 to 3.0 min each on 16 vCPUs (AMD EPYC).", "Together these used 53 vCPU-hours."]}}